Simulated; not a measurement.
{"formula": "ScRuZn4", "space_group": "F-43m", "property": "electric field gradients and quadrupole couplings", "method": {"name": "r²SCAN", "program": "dft", "known_error": "In our tests on 74 crystals, 83 quadrupole couplings of various elements lay typically 10% from the measured ones, and within 25% four times in five, though small ones can be far off."}, "notes": ["The gradients are for atoms at rest. Vzz is the tensor's principal value of largest size. A coupling is the size of eQVzz/h, for the isotope's tabulated quadrupole moment Q (Stone, IAEA, INDC(NDS)-0833, 2021)."], "structure": {"cell": {"a": 7.004}, "sites": [["Sc", "4a", 0, 0, 0], ["Ru", "4c", 0.25, 0.25, 0.25], ["Zn", "16e", 0.624, 0.624, 0.624]], "relaxed_in": "r²SCAN", "starting_structure": "a calculated one from the Alexandria database"}, "values": {"sites": {"Sc": {"Vzz_1e21_V_per_m2": 0.0}, "Ru": {"Vzz_1e21_V_per_m2": 0.0}, "Zn": {"Vzz_1e21_V_per_m2": 1.79, "asymmetry": 0.0, "Vzz_axis": "along ⟨111⟩", "isotope": "67Zn", "quadrupole_coupling_size_MHz": 5.29, "highest_NQR_line_MHz": 1.59}}}, "ground_state": {"method": "r²SCAN", "program": "dft", "energy_above_hull_meV_per_atom": 0, "magnetic_order": "none"}, "notes_on_the_results": {"notes": ["Among the atoms of Zn, Vzz lies along 4 different directions."]}, "run_times": {"this_property": ["r²SCAN single point with electric field gradients, 2 runs (6 atoms): 12 s (13×13×13 k-mesh) and 23 s (17×17×17 k-mesh) on 4 vCPUs (AMD EPYC)."]}}